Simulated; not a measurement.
{"formula": "Ag2GaAlSe4", "space_group": "I-4", "property": "piezoelectric response", "method": {"name": "r²SCAN+rVV10, from the Berry phases and stresses of strained cells, the Born charges and the vibrations at Γ, at 0 K, with the response to a field in r²SCAN", "program": "dft", "known_error": "In our tests of r²SCAN on three crystals like wurtzite, d₃₃ was 2 to 20% from the measured one, and a soft crystal's coefficients, or those whose electrons' and atoms' parts largely cancel, can be much further off."}, "notes": ["The coefficients are the independent ones of one domain, in Voigt's notation, with x along a and y in the plane of a and b. e is for a held strain, and d for a free crystal.", "The remaining notes are on the crystal's structure and ground state.", "r²SCAN+rVV10 puts Cu's and Ag's filled d levels too high, so such a compound's gap is typically 0.6 to 1.1 eV too narrow, and can close."], "caution": "Some of these results are doubtful; see the notes after them.", "structure": {"cell": {"a": 5.984, "c": 10.888}, "sites": [["Ag", "2a", 0, 0, 0], ["Ag", "2c", 0, 0.5, 0.25], ["Ga", "2b", 0, 0, 0.5], ["Al", "2d", 0, 0.5, 0.75], ["Se", "8g", 0.2163, 0.251, 0.626]], "relaxed_in": "r²SCAN+rVV10", "starting_structure": "a calculated one from the Open Quantum Materials Database"}, "values": {"largest_longitudinal_e_C_per_m2": 0.29, "largest_longitudinal_d_pC_per_N": null, "largest_shear_d_pC_per_N": null, "size_of_hydrostatic_d_pC_per_N": 0.0, "largest_longitudinal_g_mV_m_per_N": null, "largest_thickness_coupling_k2_percent": 1.1, "largest_shear_thickness_coupling_k2_percent": null, "largest_clamped_film_e31f_C_per_m2": 0.39, "largest_harvesting_figure_GPa": null, "e_C_per_m2": {"e14": 0.33, "e15": 0.0, "e31": 0.01, "e36": 0.08}, "d_pC_per_N": null, "elastic_constants_GPa": {"C11": 80.4, "C12": 54.8, "C13": 54.4, "C33": 69.4, "C44": 15.6, "C66": 26.0, "C16": 0.3}}, "ground_state": {"method": "r²SCAN+rVV10", "program": "dft", "energy_above_hull_meV_per_atom": 1, "magnetic_order": "none"}, "notes_on_the_results": {"notes": ["Strain coefficients, for a free crystal, as calculated but too unsure to count: d₁₄ = 21.3, d₁₅ = 0.1, d₃₁ = 0.2 and d₃₆ = 3.0 pC/N.", "The longitudinal e is largest in size along (x, y, z) = (0.58, 0.58, 0.58), at +0.29 C/m². Of that, −0.67 comes from the electrons with the atoms held, and +0.96 from the atoms' shifts.", "A plate's most nearly longitudinal thickness vibration has a coupling k² of up to 1.1%, with the plate's normal along (x, y, z) = (0.56, 0.56, 0.61). Along it, the static permittivity with the cell held is 9.3, and the stiffness against stretching is 87 GPa. A shear thickness vibration's k² is too unsure to count as a result, since a small error in the forces would change it by more than a quarter.", "In a film that its substrate holds in the plane, the transverse coefficient e₃₁,f, which is the charge on its faces for a stretch in the plane, is up to 0.39 C/m² in size, with the film's normal along (x, y, z) = (0.56, 0.56, 0.62). Its square over the permittivity is too unsure to count as a result, since a small error in the forces would change that by more than a quarter.", "The strain coefficients d are too unsure to count one by one, since together they would change by more than a quarter with C₁₁, C₂₂, … C₆₆ each 1 GPa stiffer and the vibrations stiffer by their likely error. Most of that change comes from the vibrations, the lowest of which is at 22 cm⁻¹. So stiffened, the largest longitudinal d would be 6.2 pC/N, a plate's largest voltage coefficient g would be 73.3 mV m/N and the largest shear coefficient would be 14.9 pC/N. The crystal isn't polar, so an equal pressure on all sides gives no polarisation.", "Those oversensitive figures came out as follows: the shear k² 7.8%, e₃₁,f²/ε 1.9 GPa, the largest longitudinal d 8.8 pC/N, a plate's largest g 100.6 mV m/N and the largest shear coefficient 21.3 pC/N."]}, "run_times": {"this_property": ["r²SCAN+rVV10 finite-difference Γ-point phonons with their ground state (8 atoms, 128 k-points): 3.1 min on 16 vCPUs (AMD EPYC).", "r²SCAN DFPT permittivity and Born charges with their ground state (8 atoms, 128 k-points, 192-point k-mesh for the field's response in a reduced basis): 2.6 min on 16 vCPUs (AMD EPYC).", "r²SCAN+rVV10 single point with Berry-phase polarisation, 3 runs (8 atoms, 6×6×6 k-mesh): 2.2 to 2.8 min each on 4 vCPUs (Intel Xeon), summing to 7.8 min.", "r²SCAN+rVV10 single point with Berry-phase polarisation, 2 runs (8 atoms, 6×6×6 k-mesh): 29 to 32 s each on 16 vCPUs (AMD EPYC).", "Together these used 2.3 vCPU-hours."]}}